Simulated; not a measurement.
{"formula": "Sr4Pd3Ge", "space_group": "Pmm2", "property": "relaxed structure and formation energy", "method": {"name": "r²SCAN", "program": "dft", "known_error": "On alloys and other crystals with few anions or none in our tests, it missed measured formation enthalpies by 0.05 eV per atom and volumes by 1.5% on average. Its competing phases and elements may have used any of our builds. Put on one zero, their energies agreed within 0.13 meV per atom in nine of ten, but about one magnetic run in fifty ended in another state."}, "notes": ["A learned potential took the relaxation's first steps, and DFT finished it. No distortion of lower symmetry was looked for, except any that an order of spins or orbitals brings, so the crystal may be unstable against one.", "The hull is built from a list of measured and predicted phases of these elements, in the same method. Most of those were relaxed by a learned potential and then loosely by DFT, which in a few left the potential's cell as it was.", "In our tests the cohesive energies of 22 transition metals missed by 0.4 eV per atom on average, and a compound carries its elements' errors in proportion.", "The states at the Fermi level are averaged over about 0.1 eV.", "A label such as Sr1 counts that element's sites, in the structure's order.", "The formation energy is relative to fcc Sr (ferromagnetic in r²SCAN, unlike the real metal; the moments lower that metal by about 8 meV per Sr atom), fcc Pd (ferromagnetic in r²SCAN, unlike the real metal; the moments lower that metal by about 10 meV per Pd atom) and diamond Ge.", "Our list of phases has no other structure of this formula, so none was compared."], "values": {"formation_energy_eV_per_atom": -0.618, "energy_above_hull_meV_per_atom": 43, "cohesive_energy_eV_per_atom": 3.54, "band_gap_eV": 0.0, "states_at_fermi_level_per_eV_per_atom": 0.47, "unenhanced_sommerfeld_coefficient_mJ_per_K2_per_mol_of_atoms": 1.11, "density_g_per_cm3": 5.43, "volume_Å3_per_atom": 28.39, "magnetic_order": "none", "dimensions_of_bonding": 3, "is_polar": true, "nearest_neighbours_Å": {"Pd–Ge": 2.51, "Pd–Pd": 2.77, "Sr–Pd": 3.07, "Sr–Ge": 3.13}, "neighbours": {"Sr1": "3 Pd (2 at 3.07 and 1 at 3.21 Å), 4 Ge at 3.35 Å and 6 Sr (2 at 3.96 and 4 at 4.03 Å)", "Sr2": "2 Ge at 3.13 Å, 5 Pd (1 at 3.17 and 4 at 3.38 Å) and 6 Sr (2 at 3.96 and 4 at 4.02 Å)", "Sr3": "7 Pd (2 at 3.21, 4 at 3.26 and 1 at 3.58 Å) and 6 Sr (2 at 3.80 and 4 at 4.02 Å)", "Sr4": "6 Pd (2 at 3.22 and 4 at 3.27 Å), 1 Ge at 3.52 Å and 6 Sr (2 at 3.80 and 4 at 4.03 Å)", "Pd1 and Pd2": "2 Pd at 2.77 Å (110° apart) and 7 Sr at 3.17 to 3.27 Å", "Pd3": "2 Ge at 2.51 Å (130° apart) and 7 Sr (2 at 3.07, 4 at 3.38 and 1 at 3.58 Å)", "Ge": "2 Pd at 2.51 Å (130° apart) and 7 Sr (2 at 3.13, 4 at 3.35 and 1 at 3.52 Å)"}, "lowest_mixture_of_other_formulas": [{"formula": "SrPd", "space_group": "Cmcm", "share_of_atoms": 0.5, "formation_energy_eV_per_atom": -0.606, "structure_is_from": "the Materials Project"}, {"formula": "Sr2Pd2Ge", "space_group": "Fdd2", "share_of_atoms": 0.312, "formation_energy_eV_per_atom": -0.758, "structure_is_by_analogy": true}, {"formula": "Sr2Ge", "space_group": "Pnma", "share_of_atoms": 0.188, "formation_energy_eV_per_atom": -0.649, "structure_is_from": "the Materials Project"}], "energy_above_that_mixture_meV_per_atom": 43}, "structure": {"cell": {"a": 4.455, "b": 4.545, "c": 11.216}, "sites": [["Sr", "1a", 0, 0, 0], ["Sr", "1b", 0, 0.5, 0.2893], ["Sr", "1c", 0.5, 0, 0.5077], ["Sr", "1d", 0.5, 0.5, 0.7796], ["Pd", "1a", 0, 0, 0.7135], ["Pd", "1b", 0, 0.5, 0.5722], ["Pd", "1c", 0.5, 0, 0.1888], ["Ge", "1d", 0.5, 0.5, 0.0933]], "relaxed_in": "r²SCAN", "before_relaxation": {"source": "a calculated one from the Alexandria database", "space_group": "Pmm2", "cell": {"a": 4.434, "b": 4.543, "c": 11.43}, "sites": [["Sr", "1a", 0, 0, 0], ["Sr", "1b", 0, 0.5, 0.2894], ["Sr", "1c", 0.5, 0, 0.5087], ["Sr", "1d", 0.5, 0.5, 0.7798], ["Pd", "1a", 0, 0, 0.7161], ["Pd", "1b", 0, 0.5, 0.5703], ["Pd", "1c", 0.5, 0, 0.1925], ["Ge", "1d", 0.5, 0.5, 0.0907]]}}, "notes_on_the_results": {"notes": ["The relaxed crystal is itself among the listed phases, one from Alexandria.", "No lower state came from starting with parallel spins."]}, "run_times": {"relaxation_and_ground_state": ["The learned potential PET-MAD, first guess at the structure, which DFT may not use (8 atoms): 15 s on 4 vCPUs (Intel Xeon).", "r²SCAN single point, 5 runs (8 atoms): from 9 s (168 k-points, light settings) to 30 s (168 k-points, spin-polarised, light settings) on 4 vCPUs, summing to 1.9 min.", "r²SCAN relaxation (8 atoms, 168 k-points, 5 steps): 44 s on 4 vCPUs (Intel Xeon Platinum 8488C).", "r²SCAN single point with band energies (8 atoms, 196 k-points, bands at 197 k-points): 47 s on 4 vCPUs (Intel Xeon 6975P-C).", "Together these used 15 vCPU-minutes."]}}